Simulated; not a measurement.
{"material": "amorphous Ta₀.₆Ho₀.₄O₂.₁ on 4H-SiC", "family": "amorphous insulators on GaN and silicon carbide", "design": {"channel": "4H-SiC", "host": "Ta", "guest": "Ho", "share": 0.4, "nitrogen": 0}, "what": "one periodic stack of amorphous Ta₀.₆Ho₀.₄O₂.₁ and 4H-SiC(0001), with two interfaces", "formula": "Ho12Ta18C120H24O75Si120", "method": "Quenched from the melt with the learned potential PET-MAD, and partly relaxed in r²SCAN (our DFT code) with the channel's inner planes held. The barriers use this stack's line-up, HSE06 edges for the channel, and dielectric-dependent PBE0 edges for the vibrating glass. The channel is two mirrored halves, whose backs are capped with hydrogen and face each other across a gap.", "check_against_measurements": {"summary": "Barriers for holes were compared with 18 photoemission values from three groups, mostly of simple oxides on GaN. A change of insulator within one group's values was 0.63 eV off, against 1.03 eV for predicting no change, but among the metal oxides alone it was hardly better than predicting no change. Barriers for electrons failed the same check (1.6 eV off, no better than no change), and oxynitrides, the interface's own dipole and the other properties are unchecked.", "properties": {"barrier for holes": {"bar": "missed, with an error in a change of 0.63 eV, where 0.5 was allowed and predicting no change gives 1.03", "least_change_taken_as_resolved": "0.65 eV"}}, "failed": {"barrier for electrons": "an error in a change of 1.63 eV, against a bar of 0.50 and 1.60 for predicting no change"}}, "known_limit": "Against 12 measured cases on GaN and SiC, ten of this method's conduction edges were within about 0.8 eV, as often high as low. MgO's was about 3 eV too low, and that of an oxide of Al and Ti 1.5 eV too high. So a change in the barrier for electrons between insulators was no better than predicting none. Where our DFT code holds a lanthanide's 4f shell in the core, it uses pslibrary's PAW files with an added f projector. That projector was set by agreement with VASP, so a repeat in VASP isn't wholly independent.", "caveats": ["The learned potential treated Ho as Y. DFT has Ho with its 4f shell in the core, so the edges leave out any 4f levels.", "By our own rule, a cell is partly crystallised if its cations' strongest Bragg peak is over half a perfect crystal's. Glassy ones have 0.15 to 0.4 of it, and some lie between.", "The hybrid's gaps of these glasses can miss those of real films by about 2 eV either way. Silica's is 9.9 eV against a measured 8.9 (Afanas'ev and Stesmans, 2000), and MgO's barriers on GaN are 2.3 eV for holes and 0.1 for electrons, against a measured 1.2 and 2.8 (Supardan and colleagues, 2019)."], "quench_ps": 13.8, "partly_crystallised": false, "strongest_bragg_peak_of_the_cations": 0.27, "barriers_ev": {"electrons": 0.195, "holes": 2.525}, "r2scan_gap_at_one_k_point_ev": 2.398, "largest_force_left_ev_angstrom": 0.06, "structure_from_learned_potential": {"lattice_angstrom": [[9.228, 5.328, 0.0], [-9.228, 5.328, 0.0], [0.0, 0.0, 45.948]], "sites_fractional": [["Si", 0.0006, 0.4978, 0.5962], ["Si", 0.169, 0.8343, 0.5965], ["Si", 0.9988, 0.9978, 0.5957], ["Si", 0.1654, 0.3332, 0.5963], ["Si", 0.3338, 0.668, 0.5965], ["Si", 0.3338, 0.1688, 0.5961], ["Si", 0.4992, 0.4976, 0.5973], ["Si", 0.6698, 0.8336, 0.5965], ["Si", 0.4989, 0.0011, 0.5974], ["Si", 0.6673, 0.3332, 0.5969], ["Si", 0.8355, 0.6663, 0.5975], ["Si", 0.8324, 0.1656, 0.5965], ["C", 0.1674, 0.6667, 0.5829], ["C", 0.3339, 0.0016, 0.583], ["C", 0.1657, 0.1668, 0.583], ["C", 0.3336, 0.5007, 0.5833], ["C", 0.5015, 0.8344, 0.5837], ["C", 0.5004, 0.3339, 0.5827], ["C", 0.6669, 0.665, 0.5835], ["C", 0.8332, 0.999, 0.5823], ["C", 0.665, 0.1654, 0.583], ["C", 0.8351, 0.5005, 0.5833], ["C", 0.0014, 0.832, 0.5829], ["C", 0.0, 0.3322, 0.5825], ["Si", 0.1666, 0.6666, 0.5417], ["Si", 0.3337, 0.0006, 0.5418], ["Si", 0.1663, 0.1668, 0.5417], ["Si", 0.3334, 0.5002, 0.5419], ["Si", 0.5005, 0.8337, 0.542], ["Si", 0.5002, 0.3336, 0.5418], ["Si", 0.6666, 0.6661, 0.5421], ["Si", 0.833, 0.9997, 0.5416], ["Si", 0.6659, 0.1662, 0.542], ["Si", 0.8337, 0.5003, 0.542], ["Si", 0.0001, 0.8327, 0.5418], ["Si", 0.9999, 0.3331, 0.5416], ["C", 0.1667, 0.5, 0.528], ["C", 0.3333, 0.8333, 0.528], ["C", 0.1667, 1.0, 0.528], ["C", 0.3333, 0.3333, 0.528], ["C", 0.5, 0.6667, 0.528], ["C", 0.5, 0.1667, 0.528], ["C", 0.6667, 0.5, 0.528], ["C", 0.8333, 0.8333, 0.528], ["C", 0.6667, 1.0, 0.528], ["C", 0.8333, 0.3333, 0.528], ["C", 0.0, 0.6667, 0.528], ["C", 0.0, 0.1667, 0.528], ["Si", 0.1667, 0.5, 0.4868], ["Si", 0.3333, 0.8333, 0.4868], ["Si", 0.1667, 1.0, 0.4868], ["Si", 0.3333, 0.3333, 0.4868], ["Si", 0.5, 0.6667, 0.4868], ["Si", 0.5, 0.1667, 0.4868], ["Si", 0.6667, 0.5, 0.4868], ["Si", 0.8333, 0.8333, 0.4868], ["Si", 0.6667, 1.0, 0.4868], ["Si", 0.8333, 0.3333, 0.4868], ["Si", 0.0, 0.6667, 0.4868], ["Si", 0.0, 0.1667, 0.4868], ["C", 0.1667, 0.6667, 0.4731], ["C", 0.3333, 0.0, 0.4731], ["C", 0.1667, 0.1667, 0.4731], ["C", 0.3333, 0.5, 0.4731], ["C", 0.5, 0.8333, 0.4731], ["C", 0.5, 0.3333, 0.4731], ["C", 0.6667, 0.6667, 0.4731], ["C", 0.8333, 0.0, 0.4731], ["C", 0.6667, 0.1667, 0.4731], ["C", 0.8333, 0.5, 0.4731], ["C", 0.0, 0.8333, 0.4731], ["C", 0.0, 0.3333, 0.4731], ["Si", 0.1667, 0.6667, 0.432], ["Si", 0.3333, 0.0, 0.432], ["Si", 0.1667, 0.1667, 0.432], ["Si", 0.3333, 0.5, 0.432], ["Si", 0.5, 0.8333, 0.432], ["Si", 0.5, 0.3333, 0.432], ["Si", 0.6667, 0.6667, 0.432], ["Si", 0.8333, 0.0, 0.432], ["Si", 0.6667, 0.1667, 0.432], ["Si", 0.8333, 0.5, 0.432], ["Si", 0.0, 0.8333, 0.432], ["Si", 0.0, 0.3333, 0.432], ["C", 1.0, 0.5, 0.4184], ["C", 0.1667, 0.8333, 0.4184], ["C", 0.0, 0.0, 0.4184], ["C", 0.1667, 0.3333, 0.4184], ["C", 0.3333, 0.6667, 0.4184], ["C", 0.3333, 0.1667, 0.4184], ["C", 0.5, 0.5, 0.4184], ["C", 0.6667, 0.8333, 0.4184], ["C", 0.5, 1.0, 0.4184], ["C", 0.6667, 0.3333, 0.4184], ["C", 0.8333, 0.6667, 0.4184], ["C", 0.8333, 0.1667, 0.4184], ["Si", 1.0, 0.5, 0.3772], ["Si", 0.1667, 0.8333, 0.3772], ["Si", 0.0, 0.0, 0.3772], ["Si", 0.1667, 0.3333, 0.3772], ["Si", 0.3333, 0.6667, 0.3772], ["Si", 0.3333, 0.1667, 0.3772], ["Si", 0.5, 0.5, 0.3772], ["Si", 0.6667, 0.8333, 0.3772], ["Si", 0.5, 1.0, 0.3772], ["Si", 0.6667, 0.3333, 0.3772], ["Si", 0.8333, 0.6667, 0.3772], ["Si", 0.8333, 0.1667, 0.3772], ["C", 0.1667, 0.6667, 0.3635], ["C", 0.3333, 0.0, 0.3635], ["C", 0.1667, 0.1667, 0.3635], ["C", 0.3333, 0.5, 0.3635], ["C", 0.5, 0.8333, 0.3635], ["C", 0.5, 0.3333, 0.3635], ["C", 0.6667, 0.6667, 0.3635], ["C", 0.8333, 0.0, 0.3635], ["C", 0.6667, 0.1667, 0.3635], ["C", 0.8333, 0.5, 0.3635], ["C", 0.0, 0.8333, 0.3635], ["C", 0.0, 0.3333, 0.3635], ["H", 0.1667, 0.6667, 0.3402], ["H", 0.3333, 0.0, 0.3402], ["H", 0.1667, 0.1667, 0.3402], ["H", 0.3333, 0.5, 0.3402], ["H", 0.5, 0.8333, 0.3402], ["H", 0.5, 0.3333, 0.3402], ["H", 0.6667, 0.6667, 0.3402], ["H", 0.8333, 0.0, 0.3402], ["H", 0.6667, 0.1667, 0.3402], ["H", 0.8333, 0.5, 0.3402], ["H", 0.0, 0.8333, 0.3402], ["H", 0.0, 0.3333, 0.3402], ["Si", 0.9987, 0.5031, 0.0009], ["Si", 0.1667, 0.8384, 0.9995], ["Si", 0.9966, 0.0005, 0.0005], ["Si", 0.163, 0.3363, 0.9999], ["Si", 0.3289, 0.6664, 0.9994], ["Si", 0.3312, 0.168, 0.9999], ["Si", 0.4989, 0.501, 0.0011], ["Si", 0.6662, 0.8357, 0.0002], ["Si", 0.5038, 0.0052, 0.9985], ["Si", 0.6676, 0.3336, 0.9977], ["Si", 0.8311, 0.6728, 0.9979], ["Si", 0.8345, 0.1697, 0.0007], ["C", 0.1659, 0.6707, 0.0136], ["C", 0.3352, 0.0029, 0.0131], ["C", 0.1642, 0.1689, 0.0132], ["C", 0.3318, 0.5015, 0.0135], ["C", 0.4974, 0.8344, 0.0124], ["C", 0.5, 0.3338, 0.0127], ["C", 0.6648, 0.668, 0.0138], ["C", 0.8324, 0.0012, 0.0142], ["C", 0.6666, 0.1688, 0.0137], ["C", 0.8311, 0.5039, 0.012], ["C", 0.9993, 0.8351, 0.0135], ["C", 0.9996, 0.337, 0.0146], ["Si", 0.1667, 0.6677, 0.0547], ["Si", 0.334, 0.0006, 0.0544], ["Si", 0.166, 0.167, 0.0546], ["Si", 0.333, 0.5004, 0.0547], ["Si", 0.4995, 0.8337, 0.0542], ["Si", 0.5003, 0.333, 0.0543], ["Si", 0.6667, 0.6669, 0.0547], ["Si", 0.8332, 0.0, 0.0549], ["Si", 0.6663, 0.167, 0.0545], ["Si", 0.8326, 0.5007, 0.0539], ["Si", 0.9997, 0.8332, 0.0545], ["Si", 0.9999, 0.3339, 0.0551], ["C", 0.1667, 0.5, 0.0684], ["C", 0.3333, 0.8333, 0.0684], ["C", 0.1667, 1.0, 0.0684], ["C", 0.3333, 0.3333, 0.0684], ["C", 0.5, 0.6667, 0.0684], ["C", 0.5, 0.1667, 0.0684], ["C", 0.6667, 0.5, 0.0684], ["C", 0.8333, 0.8333, 0.0684], ["C", 0.6667, 1.0, 0.0684], ["C", 0.8333, 0.3333, 0.0684], ["C", 0.0, 0.6667, 0.0684], ["C", 0.0, 0.1667, 0.0684], ["Si", 0.1667, 0.5, 0.1096], ["Si", 0.3333, 0.8333, 0.1096], ["Si", 0.1667, 1.0, 0.1096], ["Si", 0.3333, 0.3333, 0.1096], ["Si", 0.5, 0.6667, 0.1096], ["Si", 0.5, 0.1667, 0.1096], ["Si", 0.6667, 0.5, 0.1096], ["Si", 0.8333, 0.8333, 0.1096], ["Si", 0.6667, 1.0, 0.1096], ["Si", 0.8333, 0.3333, 0.1096], ["Si", 0.0, 0.6667, 0.1096], ["Si", 0.0, 0.1667, 0.1096], ["C", 0.1667, 0.6667, 0.1233], ["C", 0.3333, 0.0, 0.1233], ["C", 0.1667, 0.1667, 0.1233], ["C", 0.3333, 0.5, 0.1233], ["C", 0.5, 0.8333, 0.1233], ["C", 0.5, 0.3333, 0.1233], ["C", 0.6667, 0.6667, 0.1233], ["C", 0.8333, 0.0, 0.1233], ["C", 0.6667, 0.1667, 0.1233], ["C", 0.8333, 0.5, 0.1233], ["C", 0.0, 0.8333, 0.1233], ["C", 0.0, 0.3333, 0.1233], ["Si", 0.1667, 0.6667, 0.1644], ["Si", 0.3333, 0.0, 0.1644], ["Si", 0.1667, 0.1667, 0.1644], ["Si", 0.3333, 0.5, 0.1644], ["Si", 0.5, 0.8333, 0.1644], ["Si", 0.5, 0.3333, 0.1644], ["Si", 0.6667, 0.6667, 0.1644], ["Si", 0.8333, 0.0, 0.1644], ["Si", 0.6667, 0.1667, 0.1644], ["Si", 0.8333, 0.5, 0.1644], ["Si", 0.0, 0.8333, 0.1644], ["Si", 0.0, 0.3333, 0.1644], ["C", 1.0, 0.5, 0.178], ["C", 0.1667, 0.8333, 0.178], ["C", 0.0, 0.0, 0.178], ["C", 0.1667, 0.3333, 0.178], ["C", 0.3333, 0.6667, 0.178], ["C", 0.3333, 0.1667, 0.178], ["C", 0.5, 0.5, 0.178], ["C", 0.6667, 0.8333, 0.178], ["C", 0.5, 1.0, 0.178], ["C", 0.6667, 0.3333, 0.178], ["C", 0.8333, 0.6667, 0.178], ["C", 0.8333, 0.1667, 0.178], ["Si", 1.0, 0.5, 0.2192], ["Si", 0.1667, 0.8333, 0.2192], ["Si", 0.0, 0.0, 0.2192], ["Si", 0.1667, 0.3333, 0.2192], ["Si", 0.3333, 0.6667, 0.2192], ["Si", 0.3333, 0.1667, 0.2192], ["Si", 0.5, 0.5, 0.2192], ["Si", 0.6667, 0.8333, 0.2192], ["Si", 0.5, 1.0, 0.2192], ["Si", 0.6667, 0.3333, 0.2192], ["Si", 0.8333, 0.6667, 0.2192], ["Si", 0.8333, 0.1667, 0.2192], ["C", 0.1667, 0.6667, 0.2329], ["C", 0.3333, 0.0, 0.2329], ["C", 0.1667, 0.1667, 0.2329], ["C", 0.3333, 0.5, 0.2329], ["C", 0.5, 0.8333, 0.2329], ["C", 0.5, 0.3333, 0.2329], ["C", 0.6667, 0.6667, 0.2329], ["C", 0.8333, 0.0, 0.2329], ["C", 0.6667, 0.1667, 0.2329], ["C", 0.8333, 0.5, 0.2329], ["C", 0.0, 0.8333, 0.2329], ["C", 0.0, 0.3333, 0.2329], ["H", 0.1667, 0.6667, 0.2562], ["H", 0.3333, 0.0, 0.2562], ["H", 0.1667, 0.1667, 0.2562], ["H", 0.3333, 0.5, 0.2562], ["H", 0.5, 0.8333, 0.2562], ["H", 0.5, 0.3333, 0.2562], ["H", 0.6667, 0.6667, 0.2562], ["H", 0.8333, 0.0, 0.2562], ["H", 0.6667, 0.1667, 0.2562], ["H", 0.8333, 0.5, 0.2562], ["H", 0.0, 0.8333, 0.2562], ["H", 0.0, 0.3333, 0.2562], ["O", 0.4807, 0.3539, 0.6857], ["O", 0.3095, 0.6562, 0.9634], ["O", 0.8344, 0.9902, 0.6823], ["Ta", 0.8483, 0.8507, 0.6594], ["O", 0.7402, 0.7755, 0.8262], ["O", 0.6692, 0.3383, 0.6317], ["O", 0.7163, 0.1769, 0.7992], ["O", 0.176, 0.8567, 0.9637], ["O", 0.2998, 0.4689, 0.6778], ["O", 0.8166, 0.0044, 0.9165], ["O", 0.9096, 0.0586, 0.7983], ["Ta", 0.8726, 0.5482, 0.7554], ["O", 0.4923, 0.8572, 0.6788], ["O", 0.1714, 0.3405, 0.6327], ["Ta", 0.4889, 0.2794, 0.867], ["O", 0.8411, 0.1544, 0.8554], ["Ho", 0.0061, 0.1518, 0.7138], ["Ho", 0.7786, 0.5941, 0.8244], ["O", 0.3286, 0.1813, 0.6317], ["O", 0.3979, 0.1912, 0.7744], ["O", 0.9587, 0.9998, 0.8591], ["O", 0.9671, 0.3535, 0.9136], ["Ho", 0.0409, 0.5522, 0.8713], ["O", 0.0046, 0.7242, 0.8493], ["Ta", 0.1246, 0.4651, 0.6617], ["Ta", 0.3188, 0.3006, 0.6616], ["O", 0.6681, 0.2507, 0.6889], ["O", 0.8356, 0.4219, 0.844], ["O", 0.6261, 0.209, 0.8798], ["Ta", 0.1655, 0.0218, 0.9379], ["O", 0.0128, 0.506, 0.9652], ["O", 0.1637, 0.6388, 0.9115], ["Ta", 0.1467, 0.7922, 0.8143], ["O", 0.296, 0.1789, 0.86], ["O", 0.1584, 0.3522, 0.9644], ["Ta", 0.4892, 0.0927, 0.7875], ["O", 0.0426, 0.7122, 0.7338], ["O", 0.2744, 0.9777, 0.9109], ["Ta", 0.9063, 0.2242, 0.7736], ["O", 0.9852, 0.868, 0.9151], ["Ho", 0.342, 0.8377, 0.9335], ["O", 0.58, 0.4534, 0.8488], ["Ta", 0.8105, 0.8426, 0.9353], ["O", 0.2893, 0.8642, 0.8532], ["O", 0.3832, 0.6374, 0.8478], ["O", 0.8204, 0.1182, 0.7408], ["Ho", 0.5542, 0.2645, 0.7237], ["O", 0.6997, 0.6795, 0.6791], ["O", 0.1896, 0.8378, 0.6321], ["O", 0.3333, 0.6738, 0.6329], ["O", 0.1611, 0.1534, 0.9124], ["O", 0.8299, 0.163, 0.6312], ["Ho", 0.9978, 0.1808, 0.8915], ["O", 0.495, 0.4964, 0.965], ["O", 0.3372, 0.8991, 0.7933], ["Ta", 0.8132, 0.968, 0.8327], ["O", 0.6792, 0.8303, 0.6329], ["O", 0.1847, 0.6543, 0.6782], ["O", 0.6471, 0.6822, 0.9138], ["O", 0.9911, 0.8412, 0.6846], ["Ta", 0.4858, 0.5067, 0.9251], ["Ho", 0.7076, 0.1836, 0.9354], ["Ta", 0.204, 0.4569, 0.8274], ["O", 0.9162, 0.4032, 0.7592], ["O", 0.9847, 0.9799, 0.631], ["O", 0.9936, 0.9917, 0.9642], ["O", 0.1232, 0.3944, 0.864], ["O", 0.1452, 0.9688, 0.8172], ["O", 0.029, 0.3448, 0.8076], ["Ho", 0.1818, 0.1566, 0.7883], ["O", 0.8419, 0.1741, 0.9659], ["Ho", 0.5021, 0.6649, 0.6646], ["Ho", 0.6905, 0.0876, 0.6671], ["O", 0.1799, 0.1644, 0.6848], ["O", 0.9986, 0.3269, 0.6864], ["Ta", 0.3217, 0.8398, 0.6613], ["O", 0.0863, 0.2518, 0.7579], ["O", 0.0112, 0.4891, 0.6319], ["O", 0.5129, 0.0083, 0.9623], ["O", 0.1547, 0.6155, 0.8243], ["Ho", 0.7129, 0.473, 0.6682], ["Ta", 0.1301, 0.4799, 0.9381], ["O", 0.4871, 0.8588, 0.8967], ["O", 0.7524, 0.4897, 0.7223], ["Ta", 0.722, 0.2229, 0.8416], ["O", 0.3118, 0.4936, 0.9168], ["O", 0.1118, 0.0169, 0.7389], ["O", 0.8249, 0.6973, 0.9631], ["O", 0.2927, 0.3645, 0.8107], ["O", 0.6124, 0.9496, 0.8367], ["O", 0.9863, 0.6942, 0.7892], ["O", 0.2975, 0.9486, 0.6933], ["O", 0.7208, 0.4921, 0.7813], ["O", 0.4883, 0.49, 0.6333], ["Ta", 0.1203, 0.8856, 0.7142], ["Ta", 0.4419, 0.8253, 0.8583], ["O", 0.493, 0.3561, 0.9061], ["O", 0.8368, 0.6732, 0.6333], ["O", 0.678, 0.8415, 0.9649], ["O", 0.5535, 0.0949, 0.7506], ["O", 0.5225, 0.1779, 0.8296], ["Ho", 0.1348, 0.9538, 0.8709], ["O", 0.6701, 0.3231, 0.9625], ["O", 0.4854, 0.9898, 0.6336], ["O", 0.31, 0.1575, 0.9644]]}, "structure_after_r2scan": {"lattice_angstrom": [[9.228, 5.328, 0.0], [-9.228, 5.328, 0.0], [0.0, 0.0, 45.948]], "sites_fractional": [["Si", 0.0004, 0.4968, 0.5964], ["Si", 0.1686, 0.8332, 0.5964], ["Si", 0.9983, 0.9968, 0.5957], ["Si", 0.1652, 0.332, 0.5962], ["Si", 0.3333, 0.6666, 0.5964], ["Si", 0.3334, 0.1678, 0.596], ["Si", 0.4989, 0.4965, 0.5972], ["Si", 0.6691, 0.8328, 0.5964], ["Si", 0.4987, 0.0002, 0.5971], ["Si", 0.6667, 0.3323, 0.5969], ["Si", 0.8352, 0.6656, 0.5975], ["Si", 0.8321, 0.1649, 0.5966], ["C", 0.1668, 0.6656, 0.583], ["C", 0.3336, 0.0009, 0.5831], ["C", 0.1652, 0.1656, 0.5832], ["C", 0.3333, 0.4995, 0.5834], ["C", 0.5011, 0.8334, 0.5837], ["C", 0.5, 0.3329, 0.5827], ["C", 0.6666, 0.6644, 0.5837], ["C", 0.833, 0.9985, 0.5825], ["C", 0.665, 0.165, 0.5831], ["C", 0.835, 0.4998, 0.5835], ["C", 0.0013, 0.8314, 0.583], ["C", 0.9998, 0.3314, 0.5827], ["Si", 0.1664, 0.6663, 0.5417], ["Si", 0.3337, 0.0005, 0.5418], ["Si", 0.1661, 0.1665, 0.5417], ["Si", 0.3334, 0.5, 0.5419], ["Si", 0.5005, 0.8335, 0.542], ["Si", 0.5001, 0.3334, 0.5418], ["Si", 0.6666, 0.6659, 0.5421], ["Si", 0.833, 0.9996, 0.5416], ["Si", 0.6659, 0.1661, 0.542], ["Si", 0.8338, 0.5002, 0.5421], ["Si", 0.0001, 0.8325, 0.5418], ["Si", 0.9999, 0.3328, 0.5417], ["C", 0.1667, 0.5, 0.528], ["C", 0.3333, 0.8333, 0.528], ["C", 0.1667, 1.0, 0.528], ["C", 0.3333, 0.3333, 0.528], ["C", 0.5, 0.6667, 0.528], ["C", 0.5, 0.1667, 0.528], ["C", 0.6667, 0.5, 0.528], ["C", 0.8333, 0.8333, 0.528], ["C", 0.6667, 1.0, 0.528], ["C", 0.8333, 0.3333, 0.528], ["C", 0.0, 0.6667, 0.528], ["C", 0.0, 0.1667, 0.528], ["Si", 0.1667, 0.5, 0.4868], ["Si", 0.3333, 0.8333, 0.4868], ["Si", 0.1667, 1.0, 0.4868], ["Si", 0.3333, 0.3333, 0.4868], ["Si", 0.5, 0.6667, 0.4868], ["Si", 0.5, 0.1667, 0.4868], ["Si", 0.6667, 0.5, 0.4868], ["Si", 0.8333, 0.8333, 0.4868], ["Si", 0.6667, 1.0, 0.4868], ["Si", 0.8333, 0.3333, 0.4868], ["Si", 0.0, 0.6667, 0.4868], ["Si", 0.0, 0.1667, 0.4868], ["C", 0.1667, 0.6667, 0.4731], ["C", 0.3333, 0.0, 0.4731], ["C", 0.1667, 0.1667, 0.4731], ["C", 0.3333, 0.5, 0.4731], ["C", 0.5, 0.8333, 0.4731], ["C", 0.5, 0.3333, 0.4731], ["C", 0.6667, 0.6667, 0.4731], ["C", 0.8333, 0.0, 0.4731], ["C", 0.6667, 0.1667, 0.4731], ["C", 0.8333, 0.5, 0.4731], ["C", 0.0, 0.8333, 0.4731], ["C", 0.0, 0.3333, 0.4731], ["Si", 0.1667, 0.6667, 0.432], ["Si", 0.3333, 0.0, 0.432], ["Si", 0.1667, 0.1667, 0.432], ["Si", 0.3333, 0.5, 0.432], ["Si", 0.5, 0.8333, 0.432], ["Si", 0.5, 0.3333, 0.432], ["Si", 0.6667, 0.6667, 0.432], ["Si", 0.8333, 0.0, 0.432], ["Si", 0.6667, 0.1667, 0.432], ["Si", 0.8333, 0.5, 0.432], ["Si", 0.0, 0.8333, 0.432], ["Si", 0.0, 0.3333, 0.432], ["C", 1.0, 0.5, 0.4184], ["C", 0.1667, 0.8333, 0.4184], ["C", 0.0, 0.0, 0.4184], ["C", 0.1667, 0.3333, 0.4184], ["C", 0.3333, 0.6667, 0.4184], ["C", 0.3333, 0.1667, 0.4184], ["C", 0.5, 0.5, 0.4184], ["C", 0.6667, 0.8333, 0.4184], ["C", 0.5, 1.0, 0.4184], ["C", 0.6667, 0.3333, 0.4184], ["C", 0.8333, 0.6667, 0.4184], ["C", 0.8333, 0.1667, 0.4184], ["Si", 1.0, 0.5, 0.3772], ["Si", 0.1667, 0.8333, 0.3772], ["Si", 0.0, 0.0, 0.3772], ["Si", 0.1667, 0.3333, 0.3772], ["Si", 0.3333, 0.6667, 0.3772], ["Si", 0.3333, 0.1667, 0.3772], ["Si", 0.5, 0.5, 0.3772], ["Si", 0.6667, 0.8333, 0.3772], ["Si", 0.5, 1.0, 0.3772], ["Si", 0.6667, 0.3333, 0.3772], ["Si", 0.8333, 0.6667, 0.3772], ["Si", 0.8333, 0.1667, 0.3772], ["C", 0.1667, 0.6667, 0.3635], ["C", 0.3333, 0.0, 0.3635], ["C", 0.1667, 0.1667, 0.3635], ["C", 0.3333, 0.5, 0.3635], ["C", 0.5, 0.8333, 0.3635], ["C", 0.5, 0.3333, 0.3635], ["C", 0.6667, 0.6667, 0.3635], ["C", 0.8333, 0.0, 0.3635], ["C", 0.6667, 0.1667, 0.3635], ["C", 0.8333, 0.5, 0.3635], ["C", 0.0, 0.8333, 0.3635], ["C", 0.0, 0.3333, 0.3635], ["H", 0.1667, 0.6667, 0.3402], ["H", 0.3333, 0.0, 0.3402], ["H", 0.1667, 0.1667, 0.3402], ["H", 0.3333, 0.5, 0.3402], ["H", 0.5, 0.8333, 0.3402], ["H", 0.5, 0.3333, 0.3402], ["H", 0.6667, 0.6667, 0.3402], ["H", 0.8333, 0.0, 0.3402], ["H", 0.6667, 0.1667, 0.3402], ["H", 0.8333, 0.5, 0.3402], ["H", 0.0, 0.8333, 0.3402], ["H", 0.0, 0.3333, 0.3402], ["Si", 0.9992, 0.5013, 0.0009], ["Si", 0.1675, 0.8363, 0.9997], ["Si", 0.9975, 0.9989, 0.0005], ["Si", 0.1636, 0.3345, 0.0002], ["Si", 0.3295, 0.6648, 0.9996], ["Si", 0.3311, 0.1664, 0.0001], ["Si", 0.4995, 0.4994, 0.0011], ["Si", 0.667, 0.834, 0.0001], ["Si", 0.5036, 0.0033, 0.9986], ["Si", 0.6675, 0.3323, 0.998], ["Si", 0.832, 0.6708, 0.9984], ["Si", 0.8346, 0.1682, 0.0005], ["C", 0.1661, 0.6689, 0.0136], ["C", 0.3356, 0.0017, 0.0131], ["C", 0.1645, 0.1675, 0.0132], ["C", 0.3325, 0.5001, 0.0134], ["C", 0.4982, 0.833, 0.0122], ["C", 0.4999, 0.3324, 0.0128], ["C", 0.6651, 0.6666, 0.0137], ["C", 0.8331, 0.0002, 0.0139], ["C", 0.6669, 0.1673, 0.0136], ["C", 0.8318, 0.5023, 0.0121], ["C", 0.0002, 0.8339, 0.0135], ["C", 0.9996, 0.3353, 0.0144], ["Si", 0.1666, 0.6674, 0.0547], ["Si", 0.3342, 0.0003, 0.0544], ["Si", 0.1659, 0.1667, 0.0546], ["Si", 0.3331, 0.5001, 0.0547], ["Si", 0.4995, 0.8333, 0.0542], ["Si", 0.5002, 0.3327, 0.0544], ["Si", 0.6666, 0.6666, 0.0547], ["Si", 0.8333, 0.9999, 0.0548], ["Si", 0.6663, 0.1666, 0.0545], ["Si", 0.8328, 0.5004, 0.054], ["Si", 0.9999, 0.833, 0.0545], ["Si", 0.9998, 0.3335, 0.055], ["C", 0.1667, 0.5, 0.0684], ["C", 0.3333, 0.8333, 0.0684], ["C", 0.1667, 1.0, 0.0684], ["C", 0.3333, 0.3333, 0.0684], ["C", 0.5, 0.6667, 0.0684], ["C", 0.5, 0.1667, 0.0684], ["C", 0.6667, 0.5, 0.0684], ["C", 0.8333, 0.8333, 0.0684], ["C", 0.6667, 1.0, 0.0684], ["C", 0.8333, 0.3333, 0.0684], ["C", 0.0, 0.6667, 0.0684], ["C", 0.0, 0.1667, 0.0684], ["Si", 0.1667, 0.5, 0.1096], ["Si", 0.3333, 0.8333, 0.1096], ["Si", 0.1667, 1.0, 0.1096], ["Si", 0.3333, 0.3333, 0.1096], ["Si", 0.5, 0.6667, 0.1096], ["Si", 0.5, 0.1667, 0.1096], ["Si", 0.6667, 0.5, 0.1096], ["Si", 0.8333, 0.8333, 0.1096], ["Si", 0.6667, 1.0, 0.1096], ["Si", 0.8333, 0.3333, 0.1096], ["Si", 0.0, 0.6667, 0.1096], ["Si", 0.0, 0.1667, 0.1096], ["C", 0.1667, 0.6667, 0.1233], ["C", 0.3333, 0.0, 0.1233], ["C", 0.1667, 0.1667, 0.1233], ["C", 0.3333, 0.5, 0.1233], ["C", 0.5, 0.8333, 0.1233], ["C", 0.5, 0.3333, 0.1233], ["C", 0.6667, 0.6667, 0.1233], ["C", 0.8333, 0.0, 0.1233], ["C", 0.6667, 0.1667, 0.1233], ["C", 0.8333, 0.5, 0.1233], ["C", 0.0, 0.8333, 0.1233], ["C", 0.0, 0.3333, 0.1233], ["Si", 0.1667, 0.6667, 0.1644], ["Si", 0.3333, 0.0, 0.1644], ["Si", 0.1667, 0.1667, 0.1644], ["Si", 0.3333, 0.5, 0.1644], ["Si", 0.5, 0.8333, 0.1644], ["Si", 0.5, 0.3333, 0.1644], ["Si", 0.6667, 0.6667, 0.1644], ["Si", 0.8333, 0.0, 0.1644], ["Si", 0.6667, 0.1667, 0.1644], ["Si", 0.8333, 0.5, 0.1644], ["Si", 0.0, 0.8333, 0.1644], ["Si", 0.0, 0.3333, 0.1644], ["C", 1.0, 0.5, 0.178], ["C", 0.1667, 0.8333, 0.178], ["C", 0.0, 0.0, 0.178], ["C", 0.1667, 0.3333, 0.178], ["C", 0.3333, 0.6667, 0.178], ["C", 0.3333, 0.1667, 0.178], ["C", 0.5, 0.5, 0.178], ["C", 0.6667, 0.8333, 0.178], ["C", 0.5, 1.0, 0.178], ["C", 0.6667, 0.3333, 0.178], ["C", 0.8333, 0.6667, 0.178], ["C", 0.8333, 0.1667, 0.178], ["Si", 1.0, 0.5, 0.2192], ["Si", 0.1667, 0.8333, 0.2192], ["Si", 0.0, 0.0, 0.2192], ["Si", 0.1667, 0.3333, 0.2192], ["Si", 0.3333, 0.6667, 0.2192], ["Si", 0.3333, 0.1667, 0.2192], ["Si", 0.5, 0.5, 0.2192], ["Si", 0.6667, 0.8333, 0.2192], ["Si", 0.5, 1.0, 0.2192], ["Si", 0.6667, 0.3333, 0.2192], ["Si", 0.8333, 0.6667, 0.2192], ["Si", 0.8333, 0.1667, 0.2192], ["C", 0.1667, 0.6667, 0.2329], ["C", 0.3333, 0.0, 0.2329], ["C", 0.1667, 0.1667, 0.2329], ["C", 0.3333, 0.5, 0.2329], ["C", 0.5, 0.8333, 0.2329], ["C", 0.5, 0.3333, 0.2329], ["C", 0.6667, 0.6667, 0.2329], ["C", 0.8333, 0.0, 0.2329], ["C", 0.6667, 0.1667, 0.2329], ["C", 0.8333, 0.5, 0.2329], ["C", 0.0, 0.8333, 0.2329], ["C", 0.0, 0.3333, 0.2329], ["H", 0.1667, 0.6667, 0.2562], ["H", 0.3333, 0.0, 0.2562], ["H", 0.1667, 0.1667, 0.2562], ["H", 0.3333, 0.5, 0.2562], ["H", 0.5, 0.8333, 0.2562], ["H", 0.5, 0.3333, 0.2562], ["H", 0.6667, 0.6667, 0.2562], ["H", 0.8333, 0.0, 0.2562], ["H", 0.6667, 0.1667, 0.2562], ["H", 0.8333, 0.5, 0.2562], ["H", 0.0, 0.8333, 0.2562], ["H", 0.0, 0.3333, 0.2562], ["O", 0.484, 0.3504, 0.6857], ["O", 0.3098, 0.6539, 0.9635], ["O", 0.8315, 0.9895, 0.682], ["Ta", 0.8466, 0.8494, 0.6593], ["O", 0.7619, 0.7705, 0.8253], ["O", 0.6676, 0.3369, 0.6317], ["O", 0.725, 0.1688, 0.7996], ["O", 0.1789, 0.8526, 0.9637], ["O", 0.3031, 0.468, 0.6776], ["O", 0.8202, 0.9964, 0.9164], ["O", 0.9226, 0.0569, 0.7986], ["Ta", 0.8809, 0.5437, 0.7547], ["O", 0.4927, 0.8542, 0.6784], ["O", 0.172, 0.3386, 0.6329], ["Ta", 0.4974, 0.2727, 0.867], ["O", 0.8481, 0.1458, 0.8555], ["Ho", 0.0059, 0.1483, 0.7132], ["Ho", 0.7922, 0.5856, 0.8243], ["O", 0.3287, 0.1797, 0.6317], ["O", 0.3974, 0.1801, 0.7755], ["O", 0.9682, 0.9955, 0.8599], ["O", 0.9753, 0.3529, 0.9128], ["Ho", 0.0491, 0.5421, 0.8716], ["O", 0.0161, 0.7174, 0.8499], ["Ta", 0.126, 0.4626, 0.6617], ["Ta", 0.3218, 0.2998, 0.6616], ["O", 0.6727, 0.2479, 0.6884], ["O", 0.8451, 0.4154, 0.8447], ["O", 0.6316, 0.2, 0.8797], ["Ta", 0.1674, 0.0152, 0.9382], ["O", 0.013, 0.5027, 0.965], ["O", 0.1702, 0.6364, 0.9112], ["Ta", 0.1576, 0.7866, 0.8148], ["O", 0.3054, 0.1673, 0.8598], ["O", 0.1589, 0.3484, 0.9644], ["Ta", 0.4942, 0.0866, 0.7876], ["O", 0.0453, 0.714, 0.7337], ["O", 0.2782, 0.9711, 0.9112], ["Ta", 0.9134, 0.219, 0.7735], ["O", 0.9879, 0.8598, 0.9156], ["Ho", 0.3456, 0.8332, 0.9337], ["O", 0.5916, 0.445, 0.8479], ["Ta", 0.8128, 0.8354, 0.9357], ["O", 0.3029, 0.8618, 0.8528], ["O", 0.3908, 0.6244, 0.8479], ["O", 0.8244, 0.1039, 0.7418], ["Ho", 0.5667, 0.2668, 0.7233], ["O", 0.6977, 0.677, 0.6788], ["O", 0.1885, 0.835, 0.6321], ["O", 0.3334, 0.6712, 0.6329], ["O", 0.1635, 0.1433, 0.9113], ["O", 0.8291, 0.1622, 0.6313], ["Ho", 0.998, 0.1724, 0.8925], ["O", 0.497, 0.4924, 0.9649], ["O", 0.3455, 0.8902, 0.7928], ["Ta", 0.8251, 0.9603, 0.8326], ["O", 0.6768, 0.8289, 0.633], ["O", 0.1864, 0.6512, 0.6784], ["O", 0.6515, 0.674, 0.9142], ["O", 0.9888, 0.8459, 0.6856], ["Ta", 0.4886, 0.4986, 0.9252], ["Ho", 0.702, 0.1805, 0.9363], ["Ta", 0.2104, 0.4477, 0.8277], ["O", 0.9175, 0.3931, 0.7575], ["O", 0.9831, 0.9784, 0.6311], ["O", 0.9962, 0.989, 0.964], ["O", 0.127, 0.3805, 0.8636], ["O", 0.1481, 0.9585, 0.8169], ["O", 0.0344, 0.3456, 0.807], ["Ho", 0.1813, 0.1438, 0.7871], ["O", 0.8394, 0.1719, 0.9656], ["Ho", 0.5019, 0.663, 0.6641], ["Ho", 0.6864, 0.081, 0.6661], ["O", 0.1825, 0.1639, 0.685], ["O", 0.0038, 0.326, 0.6871], ["Ta", 0.3215, 0.8361, 0.6608], ["O", 0.092, 0.2498, 0.7571], ["O", 0.0115, 0.4875, 0.6323], ["O", 0.5126, 0.0057, 0.9622], ["O", 0.1645, 0.6092, 0.8263], ["Ho", 0.712, 0.4711, 0.6677], ["Ta", 0.1337, 0.478, 0.9386], ["O", 0.4881, 0.8459, 0.897], ["O", 0.7592, 0.488, 0.7216], ["Ta", 0.7315, 0.2166, 0.8417], ["O", 0.316, 0.489, 0.9173], ["O", 0.1166, 0.0182, 0.7394], ["O", 0.8275, 0.6932, 0.9634], ["O", 0.2889, 0.3469, 0.8103], ["O", 0.6227, 0.9331, 0.8375], ["O", 0.9995, 0.6797, 0.7896], ["O", 0.2968, 0.9439, 0.6928], ["O", 0.7309, 0.4906, 0.7809], ["O", 0.4885, 0.4888, 0.6334], ["Ta", 0.1228, 0.8877, 0.7141], ["Ta", 0.4488, 0.8132, 0.8586], ["O", 0.4998, 0.3497, 0.9056], ["O", 0.8361, 0.6724, 0.6335], ["O", 0.6803, 0.8385, 0.9647], ["O", 0.5654, 0.1009, 0.7509], ["O", 0.5323, 0.1701, 0.8291], ["Ho", 0.1406, 0.9464, 0.8717], ["O", 0.6694, 0.3211, 0.9627], ["O", 0.4858, 0.9883, 0.6335], ["O", 0.3097, 0.154, 0.9644]]}, "definitions": "The barrier for holes is the channel's valence edge less the insulator's, and that for electrons is the insulator's conduction edge less the channel's. By our own rule, the glass's valence edge passes over one filled level for every 20 anions, which in oxides usually puts it 0.2 to 0.7 eV under the highest, and with nitrogen can put it further. Its conduction edge passes over up to as many empty levels that are spread over fewer than ten atoms.", "run_times": ["r²SCAN and HSE06 on the channel's crystal in our DFT code (8 atoms): 8 s on 16 vCPUs (Intel Xeon).", "melt, quench and vibrations of the glass with PET-MAD, 6 runs (93 atoms): 1,452 to 2,060 s each on 4 vCPUs (AMD EPYC).", "r²SCAN relaxation of the glass in our DFT code, 6 runs (93 atoms): 147 to 816 s each on 16 vCPUs (AMD EPYC, Intel Xeon).", "levels of the glass in our DFT code, once with HSE06 and twice with dielectric-dependent PBE0, 6 runs (93 atoms): 201 to 364 s each on 16 vCPUs (AMD EPYC, Intel Xeon).", "melt and quench of the insulator on the channel with PET-MAD, 10 runs (273 atoms): 1,102 to 1,738 s each on 16 vCPUs (AMD EPYC).", "r²SCAN relaxation of the stack in our DFT code, 10 runs (369 atoms): 293 to 980 s each on 16 vCPUs (Intel Xeon)."]}